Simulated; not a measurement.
{"formula": "Ga2V2O7", "space_group": "C2/c", "property": "refractive index and optical absorption", "method": {"name": "r²SCAN+U by independent particles, moved to HSE06's gap, without excitons, local fields, phonons or spin–orbit coupling", "program": "dft", "known_error": "We have no test on magnets, and in our tests on 54 other crystals with direct gaps over 1.2 eV, it missed the refractive index measured below the gap by 3% on average."}, "notes": ["HSE06 can hold up moments and open a false gap in a compound that is really a metal, as many with one d electron or a mixed valence are.", "The onsets share the error of HSE06's gap. In our tests on seven magnetic oxides of Ti or V, HSE06's gap was 0.9 to 2.2 eV wider than the measured one.", "Coordinates of k are in the reciprocal axes of the conventional cell.", "The remaining notes are on the crystal's structure and ground state.", "r²SCAN+U can choose the wrong magnetic order, or give one to a crystal that really has none.", "A U can give moments to a compound with one d electron that really has none, as it does the metal SrVO₃, and VO₂, whose ions really pair."], "caution": "Some of these results are doubtful; see the notes after them.", "values": {"refractive_index_at_long_wavelengths": 2.2, "electronic_permittivity": 4.83, "refractive_index_at_589_nm": 2.48, "refractive_index_at_589_nm_by_polarisation": {"at 37° from c": 2.06, "along b": 2.13, "at 22° from a": 3.12}, "birefringence_at_long_wavelengths": 0.549, "birefringence_at_589_nm": 1.058, "abbe_number": null, "onset_of_direct_absorption_at_1_per_μm_eV": 2.46, "onset_above_band_gap_eV": 0.06, "onset_of_direct_absorption_at_10_per_μm_eV": 2.5, "direct_absorption_at_589_nm_per_μm": 0, "efficiency_of_an_ideal_solar_cell_0.5_μm_thick_by_direct_absorption_percent": 12.8}, "structure": {"cell": {"a": 6.426, "b": 8.319, "c": 10.155, "beta": 105.02}, "sites": [["Ga", "8f", 0.0394, 0.1777, 0.4899], ["V", "8f", 0.2394, 0.4756, 0.1973], ["O", "4e", 0, 0.4998, 0.25], ["O", "8f", 0.053, 0.0263, 0.6313], ["O", "8f", 0.1882, 0.2969, 0.1085], ["O", "8f", 0.2231, 0.3423, 0.5915]], "relaxed_in": "r²SCAN+U (U = 1 eV on V)", "starting_structure": "a calculated one from the Alexandria database"}, "ground_state": {"method": "r²SCAN+U", "program": "dft", "energy_above_hull_meV_per_atom": 77, "magnetic_order": "ferromagnetic", "kind_of_order_is_decided_in_this_method": false}, "notes_on_the_results": {"notes": ["Every transition is moved up by 1.55 eV, which makes the least direct gap 2.46 eV, as in HSE06. The band gap in HSE06 is 2.41 eV, and without phonons nothing is absorbed between the two.", "The transition across r²SCAN+U's least direct gap, at a point near k = (0, 0.5, 0), is weak: its Kane energy 2|p|²/m is 0.23 eV, as a mean over polarisations. No transition at that point up to 3.0 eV higher has a mean Kane energy of 1 eV. But absorption is strong just above that gap, so the transition across the least direct gap doesn't describe the edge.", "Some polarisation reaches 1 per μm at 2.46 eV, and at 2.66 eV all of them do, a spread of 0.20 eV. The first polarisation lies at 30° from a and the last at 50° from c, 85° apart.", "Up to 9 eV, the mean ε₂, smoothed, has peaks of 7.3 at 3.0 eV, 0.86 at 4.4 eV and 5.8 at 7.8 eV.", "The mean index rises by 0.5070 from 656 to 486 nm, for an Abbe number of 2.9, which doesn't count, since the crystal absorbs at or near those wavelengths.", "Sunlight (AM1.5G) offers 7.4 mA/cm² above the band gap of 2.41 eV, of which a film 500 nm thick on a mirror, with no reflection at its front, absorbs 6.6 by direct transitions. With only the radiative loss of a perfect absorber with that gap, a film's efficiency would be 12.8%. That is as uncertain as the absorption near the edge.", "The shift exceeds the gap that it corrects, so the strength of the absorption near the edge is uncertain. Where that absorption is strong, the index is uncertain too, even at long wavelengths. In a magnet one shift for all transitions is crude, and those within an ion's own shell, which colour many such crystals, are missing.", "The remaining notes are on the crystal's structure and ground state.", "The magnetic order is undecided, since the lowest states are too close to rank with confidence.", "The gap depends on the order: in r²SCAN+U and on the same k-points, another state, with opposed spins and no net moment, has a gap that is 0.25 eV wider."]}, "run_times": {"this_property": ["HSE06 single point with band energies (22 atoms, 30 k-points, bands at 4 k-points, spin-polarised): 60 s on 16 vCPUs (AMD EPYC).", "r²SCAN+U single point with independent-particle optics, 2 runs (22 atoms, 180 k-points, spin-polarised): 44 s (1 k-point for the optics, 48 empty bands) and 19 min (80 empty bands) on 16 vCPUs (AMD EPYC).", "Together these used 5.5 vCPU-hours."]}}